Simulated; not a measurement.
{"series": "the Ga vacancy in a stack of HfO₂ on GaN(0001), by its depth at interface 1, the Ga face, (0001), of GaN under HfO₂", "what_changes": "its depth, and with it the local bonds and strain, and the potential of any built-in field, which in a glass is an accident of this small cell", "about": "These values are gathered from the members' own records, and the series may have further members that aren't given here. A pair of members is compared in the methods that have both. The methods disagree on it if two put it in opposite orders, each by more than any stated margin, and it's otherwise too close to tell if one is within that margin. Signs are counted likewise. A percentage is null where the mean size is within the margin. Agreement between methods doesn't show that they're right.", "quantities": [{"quantity": "the level +4/+3, in eV over the valence edge of GaN", "methods_and_checks": ["Plane-wave PAW DFT, with waves that fade out about a cutoff of 510 eV and end at 561, the one k-point (¼, ¼, ¼) and 0.01 eV of Gaussian smearing. The meta-GGA r²SCAN and the screened hybrid HSE06 each relaxed all the atoms, at a fixed lattice. Each cell is a periodic stack of 200 to 350 atoms or so, and a charge's images are corrected for in a model of layered dielectrics. Each charge has the lowest form that a search found near that site with the charge kept at the defect. Where a level lies outside the stack's gap, one of its charges is only metastable, and may lie several eV over a form that gives its carrier to the bands. A layer's band edges are calculated apart, in the same functional on a k-mesh, and lined up by the potential at its inner atoms. They are the bulk material's, and lack a thin layer's confinement, though a monolayer's are those of the lone sheet. A crystal's have r²SCAN's shift from spin–orbit coupling, which nothing else has, and a glass's lie in the tails of its bands. Against 10 measured levels of dangling bonds at Si and SiC under SiO₂, HSE06 was 0.58 eV off on average (28% of the gap). That failed our check, as it did no better between like cases than predicting no change. On Si its +1/0 levels were on average 0.31 eV too low (28%), and its 0/−1 levels 0.13 eV too high (12%). On SiC those of a C adatom over a second-layer C, which may not be the measured centre, were 2.01 eV too high (62%). On the hollow site, which was tried afterwards, its +1/0 level was 0.43 eV too low (13%), and its 0/−1 level 0.92 eV too high (28%). Against 46 measured levels of main-group defects in bulk crystals, placed in the middle of such stacks' channels, HSE06 gave a value for 43, and was 0.13 eV off on average (7% of the gap). That missed our marks, but beat predicting no change between like cases. Against 24 measured levels of transition metals placed likewise, HSE06 was 0.18 eV off on average (13% of the gap). That passed our check. Against 9 measured levels in insulators, which are less surely assigned, HSE06 gave a value for 7, and was 0.54 eV off on average (8% of the insulator's calculated gap), mostly too low. That missed our marks, but beat predicting no change between like cases. Against 36 measured valence offsets at insulators, HSE06 was 0.73 eV off on average (36% of their size), mostly too low. That missed our marks, but beat predicting no change between like cases. HSE06's isotropic hyperfine couplings were a median of 22% from 9 measured ones. That missed our marks, but beat predicting no change between like cases."], "members": [{"member": "6.1 Å into the GaN from interface 1, the Ga face, (0001), of GaN under HfO₂ (at Ga82, which was bonded to four N)", "note": "In HSE06's charge +4, +3 and +2 a neighbouring N has moved into the vacant site and left its own, which makes another defect. So a level between such a charge and another joins two different defects. ", "HSE06": 0.29, "HISS": 0.77, "TASK": -0.27, "r²SCAN": -0.23}, {"member": "3.5 Å into the GaN from interface 1, the Ga face, (0001), of GaN under HfO₂ (at Ga109, which was bonded to four N)", "note": "In r²SCAN the search found a lower electronic state for charge +1, whose energy is given without a relaxation of its own. In HSE06's charge +4, +3 and +2 a neighbouring N has moved into the vacant site and left its own, which makes another defect. So a level between such a charge and another joins two different defects. In HSE06 these atoms have left their sites in the clean stack, by up to 3.1 Å: in charge +4, +3, +2 and +1, N124 and O153. The energies and levels of such a charge include that rearrangement. In HSE06's charge +4, +3, +2 and +1 the stack has rebonded well beyond the defect, and an atom over 5 Å away has moved by over 1 Å. Its energy and levels include that rearrangement. ", "HSE06": 0.13, "HISS": 0.51, "TASK": -0.3, "r²SCAN": -0.35}, {"member": "0.9 Å into the GaN from interface 1, the Ga face, (0001), of GaN under HfO₂ (at Ga142, which was bonded to three N and one O)", "note": "In HSE06's charge +4, +3, +2 and +1 a neighbouring N has moved into the vacant site and left its own, which makes another defect. So a level between such a charge and another joins two different defects. In HSE06 these atoms have left their sites in the clean stack, by up to 3.4 Å: in charge +4 and +3, O157; in charge +2, +1 and 0, N124 and O157. The energies and levels of such a charge include that rearrangement. A cell of twice the area moves HSE06's energy of charge +4 by +0.16 eV and +3 by +0.16 eV, so the values aren't converged to better than that. In HSE06's charge +1 the atoms that have moved or rebonded reach nearly or right across the cell, so that form may need its own periodic images. A cell of twice the area gave no check of it. ", "HSE06": 0.79, "HISS": 1.32, "TASK": 0.18, "r²SCAN": 0.2}], "agreement": {"margin": 0.05, "HISS against HSE06": {"on_each_member's_sign": {"agree": 3, "disagree": 0}, "on_each_pair's_order": {"agree": 3, "disagree": 0}, "mean_difference": 0.463, "mean_absolute_difference_as_percent_of_the_mean_size": 114.9, "mean_absolute_difference_in_changes_between_members_as_percent_of_their_mean_size": 22.7}, "TASK against HSE06": {"on_each_member's_sign": {"agree": 1, "disagree": 2}, "on_each_pair's_order": {"agree": 2, "disagree": 0, "too_close_to_tell": 1}, "mean_difference": -0.533, "mean_absolute_difference_as_percent_of_the_mean_size": 132.2, "mean_absolute_difference_in_changes_between_members_as_percent_of_their_mean_size": 27.3}, "r²SCAN against HSE06": {"on_each_member's_sign": {"agree": 1, "disagree": 2}, "on_each_pair's_order": {"agree": 3, "disagree": 0}, "mean_difference": -0.53, "mean_absolute_difference_as_percent_of_the_mean_size": 131.4, "mean_absolute_difference_in_changes_between_members_as_percent_of_their_mean_size": 16.7}}}, {"quantity": "the level +3/+2, in eV over the valence edge of GaN", "methods_and_checks": ["Plane-wave PAW DFT, with waves that fade out about a cutoff of 510 eV and end at 561, the one k-point (¼, ¼, ¼) and 0.01 eV of Gaussian smearing. The meta-GGA r²SCAN and the screened hybrid HSE06 each relaxed all the atoms, at a fixed lattice. Each cell is a periodic stack of 200 to 350 atoms or so, and a charge's images are corrected for in a model of layered dielectrics. Each charge has the lowest form that a search found near that site with the charge kept at the defect. Where a level lies outside the stack's gap, one of its charges is only metastable, and may lie several eV over a form that gives its carrier to the bands. A layer's band edges are calculated apart, in the same functional on a k-mesh, and lined up by the potential at its inner atoms. They are the bulk material's, and lack a thin layer's confinement, though a monolayer's are those of the lone sheet. A crystal's have r²SCAN's shift from spin–orbit coupling, which nothing else has, and a glass's lie in the tails of its bands. Against 10 measured levels of dangling bonds at Si and SiC under SiO₂, HSE06 was 0.58 eV off on average (28% of the gap). That failed our check, as it did no better between like cases than predicting no change. On Si its +1/0 levels were on average 0.31 eV too low (28%), and its 0/−1 levels 0.13 eV too high (12%). On SiC those of a C adatom over a second-layer C, which may not be the measured centre, were 2.01 eV too high (62%). On the hollow site, which was tried afterwards, its +1/0 level was 0.43 eV too low (13%), and its 0/−1 level 0.92 eV too high (28%). Against 46 measured levels of main-group defects in bulk crystals, placed in the middle of such stacks' channels, HSE06 gave a value for 43, and was 0.13 eV off on average (7% of the gap). That missed our marks, but beat predicting no change between like cases. Against 24 measured levels of transition metals placed likewise, HSE06 was 0.18 eV off on average (13% of the gap). That passed our check. Against 9 measured levels in insulators, which are less surely assigned, HSE06 gave a value for 7, and was 0.54 eV off on average (8% of the insulator's calculated gap), mostly too low. That missed our marks, but beat predicting no change between like cases. Against 36 measured valence offsets at insulators, HSE06 was 0.73 eV off on average (36% of their size), mostly too low. That missed our marks, but beat predicting no change between like cases. HSE06's isotropic hyperfine couplings were a median of 22% from 9 measured ones. That missed our marks, but beat predicting no change between like cases."], "members": [{"member": "6.1 Å into the GaN from interface 1, the Ga face, (0001), of GaN under HfO₂ (at Ga82, which was bonded to four N)", "note": "In HSE06 these two charges are never the lowest together. In HSE06's charge +4, +3 and +2 a neighbouring N has moved into the vacant site and left its own, which makes another defect. So a level between such a charge and another joins two different defects. ", "HSE06": 1.07, "HISS": 1.41, "TASK": 0.56, "r²SCAN": 0.5}, {"member": "3.5 Å into the GaN from interface 1, the Ga face, (0001), of GaN under HfO₂ (at Ga109, which was bonded to four N)", "note": "In r²SCAN the search found a lower electronic state for charge +1, whose energy is given without a relaxation of its own. In HSE06's charge +4, +3 and +2 a neighbouring N has moved into the vacant site and left its own, which makes another defect. So a level between such a charge and another joins two different defects. In HSE06 these atoms have left their sites in the clean stack, by up to 3.1 Å: in charge +4, +3, +2 and +1, N124 and O153. The energies and levels of such a charge include that rearrangement. In HSE06's charge +4, +3, +2 and +1 the stack has rebonded well beyond the defect, and an atom over 5 Å away has moved by over 1 Å. Its energy and levels include that rearrangement. ", "HSE06": 1.25, "HISS": 1.54, "TASK": 0.77, "r²SCAN": 0.69}, {"member": "0.9 Å into the GaN from interface 1, the Ga face, (0001), of GaN under HfO₂ (at Ga142, which was bonded to three N and one O)", "note": "In HSE06's charge +4, +3, +2 and +1 a neighbouring N has moved into the vacant site and left its own, which makes another defect. So a level between such a charge and another joins two different defects. In HSE06 these atoms have left their sites in the clean stack, by up to 3.4 Å: in charge +4 and +3, O157; in charge +2, +1 and 0, N124 and O157. The energies and levels of such a charge include that rearrangement. A cell of twice the area moves HSE06's energy of charge +4 by +0.16 eV and +3 by +0.16 eV, so the values aren't converged to better than that. In HSE06's charge +1 the atoms that have moved or rebonded reach nearly or right across the cell, so that form may need its own periodic images. A cell of twice the area gave no check of it. ", "HSE06": 1.86, "HISS": 2.33, "TASK": 1.66, "r²SCAN": 1.33}], "agreement": {"margin": 0.05, "HISS against HSE06": {"on_each_member's_sign": {"agree": 3, "disagree": 0}, "on_each_pair's_order": {"agree": 3, "disagree": 0}, "mean_difference": 0.367, "mean_absolute_difference_as_percent_of_the_mean_size": 26.3, "mean_absolute_difference_in_changes_between_members_as_percent_of_their_mean_size": 22.8}, "TASK against HSE06": {"on_each_member's_sign": {"agree": 3, "disagree": 0}, "on_each_pair's_order": {"agree": 3, "disagree": 0}, "mean_difference": -0.397, "mean_absolute_difference_as_percent_of_the_mean_size": 28.5, "mean_absolute_difference_in_changes_between_members_as_percent_of_their_mean_size": 39.2}, "r²SCAN against HSE06": {"on_each_member's_sign": {"agree": 3, "disagree": 0}, "on_each_pair's_order": {"agree": 3, "disagree": 0}, "mean_difference": -0.553, "mean_absolute_difference_as_percent_of_the_mean_size": 39.7, "mean_absolute_difference_in_changes_between_members_as_percent_of_their_mean_size": 5.1}}}, {"quantity": "the level +2/+1, in eV over the valence edge of GaN", "methods_and_checks": ["Plane-wave PAW DFT, with waves that fade out about a cutoff of 510 eV and end at 561, the one k-point (¼, ¼, ¼) and 0.01 eV of Gaussian smearing. The meta-GGA r²SCAN and the screened hybrid HSE06 each relaxed all the atoms, at a fixed lattice. Each cell is a periodic stack of 200 to 350 atoms or so, and a charge's images are corrected for in a model of layered dielectrics. Each charge has the lowest form that a search found near that site with the charge kept at the defect. Where a level lies outside the stack's gap, one of its charges is only metastable, and may lie several eV over a form that gives its carrier to the bands. A layer's band edges are calculated apart, in the same functional on a k-mesh, and lined up by the potential at its inner atoms. They are the bulk material's, and lack a thin layer's confinement, though a monolayer's are those of the lone sheet. A crystal's have r²SCAN's shift from spin–orbit coupling, which nothing else has, and a glass's lie in the tails of its bands. Against 10 measured levels of dangling bonds at Si and SiC under SiO₂, HSE06 was 0.58 eV off on average (28% of the gap). That failed our check, as it did no better between like cases than predicting no change. On Si its +1/0 levels were on average 0.31 eV too low (28%), and its 0/−1 levels 0.13 eV too high (12%). On SiC those of a C adatom over a second-layer C, which may not be the measured centre, were 2.01 eV too high (62%). On the hollow site, which was tried afterwards, its +1/0 level was 0.43 eV too low (13%), and its 0/−1 level 0.92 eV too high (28%). Against 46 measured levels of main-group defects in bulk crystals, placed in the middle of such stacks' channels, HSE06 gave a value for 43, and was 0.13 eV off on average (7% of the gap). That missed our marks, but beat predicting no change between like cases. Against 24 measured levels of transition metals placed likewise, HSE06 was 0.18 eV off on average (13% of the gap). That passed our check. Against 9 measured levels in insulators, which are less surely assigned, HSE06 gave a value for 7, and was 0.54 eV off on average (8% of the insulator's calculated gap), mostly too low. That missed our marks, but beat predicting no change between like cases. Against 36 measured valence offsets at insulators, HSE06 was 0.73 eV off on average (36% of their size), mostly too low. That missed our marks, but beat predicting no change between like cases. HSE06's isotropic hyperfine couplings were a median of 22% from 9 measured ones. That missed our marks, but beat predicting no change between like cases."], "members": [{"member": "6.1 Å into the GaN from interface 1, the Ga face, (0001), of GaN under HfO₂ (at Ga82, which was bonded to four N)", "note": "In HSE06 these two charges are never the lowest together. In HSE06's charge +4, +3 and +2 a neighbouring N has moved into the vacant site and left its own, which makes another defect. So a level between such a charge and another joins two different defects. ", "HSE06": 1.15, "HISS": 0.95, "TASK": 0.13, "r²SCAN": 0.14}, {"member": "3.5 Å into the GaN from interface 1, the Ga face, (0001), of GaN under HfO₂ (at Ga109, which was bonded to four N)", "note": "In HSE06 these two charges are never the lowest together. In r²SCAN the search found a lower electronic state for charge +1, whose energy is given without a relaxation of its own. In HSE06's charge +4, +3 and +2 a neighbouring N has moved into the vacant site and left its own, which makes another defect. So a level between such a charge and another joins two different defects. In HSE06 these atoms have left their sites in the clean stack, by up to 3.1 Å: in charge +4, +3, +2 and +1, N124 and O153. The energies and levels of such a charge include that rearrangement. In HSE06's charge +4, +3, +2 and +1 the stack has rebonded well beyond the defect, and an atom over 5 Å away has moved by over 1 Å. Its energy and levels include that rearrangement. ", "HSE06": 2.27, "HISS": 2.52, "TASK": 1.6, "r²SCAN": 1.64}, {"member": "0.9 Å into the GaN from interface 1, the Ga face, (0001), of GaN under HfO₂ (at Ga142, which was bonded to three N and one O)", "note": "In HSE06's charge +4, +3, +2 and +1 a neighbouring N has moved into the vacant site and left its own, which makes another defect. So a level between such a charge and another joins two different defects. In HSE06 these atoms have left their sites in the clean stack, by up to 3.4 Å: in charge +4 and +3, O157; in charge +2, +1 and 0, N124 and O157. The energies and levels of such a charge include that rearrangement. A cell of twice the area moves HSE06's energy of charge +4 by +0.16 eV and +3 by +0.16 eV, so the values aren't converged to better than that. In HSE06's charge +1 the atoms that have moved or rebonded reach nearly or right across the cell, so that form may need its own periodic images. A cell of twice the area gave no check of it. ", "HSE06": 1.88, "HISS": 1.78, "TASK": 1.27, "r²SCAN": 1.34}], "agreement": {"margin": 0.05, "HISS against HSE06": {"on_each_member's_sign": {"agree": 3, "disagree": 0}, "on_each_pair's_order": {"agree": 3, "disagree": 0}, "mean_difference": -0.0167, "mean_absolute_difference_as_percent_of_the_mean_size": 10.4, "mean_absolute_difference_in_changes_between_members_as_percent_of_their_mean_size": 40.2}, "TASK against HSE06": {"on_each_member's_sign": {"agree": 3, "disagree": 0}, "on_each_pair's_order": {"agree": 3, "disagree": 0}, "mean_difference": -0.767, "mean_absolute_difference_as_percent_of_the_mean_size": 43.4, "mean_absolute_difference_in_changes_between_members_as_percent_of_their_mean_size": 36.6}, "r²SCAN against HSE06": {"on_each_member's_sign": {"agree": 3, "disagree": 0}, "on_each_pair's_order": {"agree": 3, "disagree": 0}, "mean_difference": -0.727, "mean_absolute_difference_as_percent_of_the_mean_size": 41.1, "mean_absolute_difference_in_changes_between_members_as_percent_of_their_mean_size": 42.0}}}, {"quantity": "the level +1/0, in eV over the valence edge of GaN", "methods_and_checks": ["Plane-wave PAW DFT, with waves that fade out about a cutoff of 510 eV and end at 561, the one k-point (¼, ¼, ¼) and 0.01 eV of Gaussian smearing. The meta-GGA r²SCAN and the screened hybrid HSE06 each relaxed all the atoms, at a fixed lattice. Each cell is a periodic stack of 200 to 350 atoms or so, and a charge's images are corrected for in a model of layered dielectrics. Each charge has the lowest form that a search found near that site with the charge kept at the defect. Where a level lies outside the stack's gap, one of its charges is only metastable, and may lie several eV over a form that gives its carrier to the bands. A layer's band edges are calculated apart, in the same functional on a k-mesh, and lined up by the potential at its inner atoms. They are the bulk material's, and lack a thin layer's confinement, though a monolayer's are those of the lone sheet. A crystal's have r²SCAN's shift from spin–orbit coupling, which nothing else has, and a glass's lie in the tails of its bands. Against 10 measured levels of dangling bonds at Si and SiC under SiO₂, HSE06 was 0.58 eV off on average (28% of the gap). That failed our check, as it did no better between like cases than predicting no change. On Si its +1/0 levels were on average 0.31 eV too low (28%), and its 0/−1 levels 0.13 eV too high (12%). On SiC those of a C adatom over a second-layer C, which may not be the measured centre, were 2.01 eV too high (62%). On the hollow site, which was tried afterwards, its +1/0 level was 0.43 eV too low (13%), and its 0/−1 level 0.92 eV too high (28%). Against 46 measured levels of main-group defects in bulk crystals, placed in the middle of such stacks' channels, HSE06 gave a value for 43, and was 0.13 eV off on average (7% of the gap). That missed our marks, but beat predicting no change between like cases. Against 24 measured levels of transition metals placed likewise, HSE06 was 0.18 eV off on average (13% of the gap). That passed our check. Against 9 measured levels in insulators, which are less surely assigned, HSE06 gave a value for 7, and was 0.54 eV off on average (8% of the insulator's calculated gap), mostly too low. That missed our marks, but beat predicting no change between like cases. Against 36 measured valence offsets at insulators, HSE06 was 0.73 eV off on average (36% of their size), mostly too low. That missed our marks, but beat predicting no change between like cases. HSE06's isotropic hyperfine couplings were a median of 22% from 9 measured ones. That missed our marks, but beat predicting no change between like cases."], "members": [{"member": "6.1 Å into the GaN from interface 1, the Ga face, (0001), of GaN under HfO₂ (at Ga82, which was bonded to four N)", "note": "In HSE06 these two charges are never the lowest together. In HSE06's charge +4, +3 and +2 a neighbouring N has moved into the vacant site and left its own, which makes another defect. So a level between such a charge and another joins two different defects. ", "HSE06": 0.72, "HISS": 1.26, "TASK": 0.09, "r²SCAN": 0.09}, {"member": "3.5 Å into the GaN from interface 1, the Ga face, (0001), of GaN under HfO₂ (at Ga109, which was bonded to four N)", "note": "In HSE06 these two charges are never the lowest together. In r²SCAN the search found a lower electronic state for charge +1, whose energy is given without a relaxation of its own. In HSE06's charge +4, +3 and +2 a neighbouring N has moved into the vacant site and left its own, which makes another defect. So a level between such a charge and another joins two different defects. In HSE06 these atoms have left their sites in the clean stack, by up to 3.1 Å: in charge +4, +3, +2 and +1, N124 and O153. The energies and levels of such a charge include that rearrangement. In HSE06's charge +4, +3, +2 and +1 the stack has rebonded well beyond the defect, and an atom over 5 Å away has moved by over 1 Å. Its energy and levels include that rearrangement. ", "HSE06": 1.78, "HISS": 1.72, "TASK": 1.11, "r²SCAN": 0.89}, {"member": "0.9 Å into the GaN from interface 1, the Ga face, (0001), of GaN under HfO₂ (at Ga142, which was bonded to three N and one O)", "note": "In HSE06 these two charges are never the lowest together. In HSE06's charge +4, +3, +2 and +1 a neighbouring N has moved into the vacant site and left its own, which makes another defect. So a level between such a charge and another joins two different defects. In HSE06 these atoms have left their sites in the clean stack, by up to 3.4 Å: in charge +4 and +3, O157; in charge +2, +1 and 0, N124 and O157. The energies and levels of such a charge include that rearrangement. A cell of twice the area moves HSE06's energy of charge +4 by +0.16 eV and +3 by +0.16 eV, so the values aren't converged to better than that. In HSE06's charge +1 the atoms that have moved or rebonded reach nearly or right across the cell, so that form may need its own periodic images. A cell of twice the area gave no check of it. ", "HSE06": 2.6, "HISS": 3.16, "TASK": 2.28, "r²SCAN": 1.94}], "agreement": {"margin": 0.05, "HISS against HSE06": {"on_each_member's_sign": {"agree": 3, "disagree": 0}, "on_each_pair's_order": {"agree": 3, "disagree": 0}, "mean_difference": 0.347, "mean_absolute_difference_as_percent_of_the_mean_size": 22.7, "mean_absolute_difference_in_changes_between_members_as_percent_of_their_mean_size": 33.0}, "TASK against HSE06": {"on_each_member's_sign": {"agree": 3, "disagree": 0}, "on_each_pair's_order": {"agree": 3, "disagree": 0}, "mean_difference": -0.54, "mean_absolute_difference_as_percent_of_the_mean_size": 31.8, "mean_absolute_difference_in_changes_between_members_as_percent_of_their_mean_size": 18.6}, "r²SCAN against HSE06": {"on_each_member's_sign": {"agree": 3, "disagree": 0}, "on_each_pair's_order": {"agree": 3, "disagree": 0}, "mean_difference": -0.727, "mean_absolute_difference_as_percent_of_the_mean_size": 42.7, "mean_absolute_difference_in_changes_between_members_as_percent_of_their_mean_size": 13.8}}}, {"quantity": "the level 0/−1, in eV over the valence edge of GaN", "methods_and_checks": ["Plane-wave PAW DFT, with waves that fade out about a cutoff of 510 eV and end at 561, the one k-point (¼, ¼, ¼) and 0.01 eV of Gaussian smearing. The meta-GGA r²SCAN and the screened hybrid HSE06 each relaxed all the atoms, at a fixed lattice. Each cell is a periodic stack of 200 to 350 atoms or so, and a charge's images are corrected for in a model of layered dielectrics. Each charge has the lowest form that a search found near that site with the charge kept at the defect. Where a level lies outside the stack's gap, one of its charges is only metastable, and may lie several eV over a form that gives its carrier to the bands. A layer's band edges are calculated apart, in the same functional on a k-mesh, and lined up by the potential at its inner atoms. They are the bulk material's, and lack a thin layer's confinement, though a monolayer's are those of the lone sheet. A crystal's have r²SCAN's shift from spin–orbit coupling, which nothing else has, and a glass's lie in the tails of its bands. Against 10 measured levels of dangling bonds at Si and SiC under SiO₂, HSE06 was 0.58 eV off on average (28% of the gap). That failed our check, as it did no better between like cases than predicting no change. On Si its +1/0 levels were on average 0.31 eV too low (28%), and its 0/−1 levels 0.13 eV too high (12%). On SiC those of a C adatom over a second-layer C, which may not be the measured centre, were 2.01 eV too high (62%). On the hollow site, which was tried afterwards, its +1/0 level was 0.43 eV too low (13%), and its 0/−1 level 0.92 eV too high (28%). Against 46 measured levels of main-group defects in bulk crystals, placed in the middle of such stacks' channels, HSE06 gave a value for 43, and was 0.13 eV off on average (7% of the gap). That missed our marks, but beat predicting no change between like cases. Against 24 measured levels of transition metals placed likewise, HSE06 was 0.18 eV off on average (13% of the gap). That passed our check. Against 9 measured levels in insulators, which are less surely assigned, HSE06 gave a value for 7, and was 0.54 eV off on average (8% of the insulator's calculated gap), mostly too low. That missed our marks, but beat predicting no change between like cases. Against 36 measured valence offsets at insulators, HSE06 was 0.73 eV off on average (36% of their size), mostly too low. That missed our marks, but beat predicting no change between like cases. HSE06's isotropic hyperfine couplings were a median of 22% from 9 measured ones. That missed our marks, but beat predicting no change between like cases."], "members": [{"member": "6.1 Å into the GaN from interface 1, the Ga face, (0001), of GaN under HfO₂ (at Ga82, which was bonded to four N)", "note": "In HSE06's charge +4, +3 and +2 a neighbouring N has moved into the vacant site and left its own, which makes another defect. So a level between such a charge and another joins two different defects. ", "HSE06": 1.36, "HISS": 1.81, "TASK": 0.82, "r²SCAN": 0.9}, {"member": "3.5 Å into the GaN from interface 1, the Ga face, (0001), of GaN under HfO₂ (at Ga109, which was bonded to four N)", "note": "In HSE06 these two charges are never the lowest together. In r²SCAN the search found a lower electronic state for charge +1, whose energy is given without a relaxation of its own. In HSE06's charge +4, +3 and +2 a neighbouring N has moved into the vacant site and left its own, which makes another defect. So a level between such a charge and another joins two different defects. In HSE06 these atoms have left their sites in the clean stack, by up to 3.1 Å: in charge +4, +3, +2 and +1, N124 and O153. The energies and levels of such a charge include that rearrangement. In HSE06's charge +4, +3, +2 and +1 the stack has rebonded well beyond the defect, and an atom over 5 Å away has moved by over 1 Å. Its energy and levels include that rearrangement. ", "HSE06": 1.0, "HISS": 1.54, "TASK": 0.41, "r²SCAN": 0.42}, {"member": "0.9 Å into the GaN from interface 1, the Ga face, (0001), of GaN under HfO₂ (at Ga142, which was bonded to three N and one O)", "note": "In HSE06 these two charges are never the lowest together. In HSE06's charge +4, +3, +2 and +1 a neighbouring N has moved into the vacant site and left its own, which makes another defect. So a level between such a charge and another joins two different defects. In HSE06 these atoms have left their sites in the clean stack, by up to 3.4 Å: in charge +4 and +3, O157; in charge +2, +1 and 0, N124 and O157. The energies and levels of such a charge include that rearrangement. A cell of twice the area moves HSE06's energy of charge +4 by +0.16 eV and +3 by +0.16 eV, so the values aren't converged to better than that. In HSE06's charge +1 the atoms that have moved or rebonded reach nearly or right across the cell, so that form may need its own periodic images. A cell of twice the area gave no check of it. ", "HSE06": 1.47, "HISS": 1.71, "TASK": 0.46, "r²SCAN": 0.56}], "agreement": {"margin": 0.05, "HISS against HSE06": {"on_each_member's_sign": {"agree": 3, "disagree": 0}, "on_each_pair's_order": {"agree": 2, "disagree": 1}, "mean_difference": 0.41, "mean_absolute_difference_as_percent_of_the_mean_size": 32.1, "mean_absolute_difference_in_changes_between_members_as_percent_of_their_mean_size": 63.8}, "TASK against HSE06": {"on_each_member's_sign": {"agree": 3, "disagree": 0}, "on_each_pair's_order": {"agree": 1, "disagree": 1, "too_close_to_tell": 1}, "mean_difference": -0.713, "mean_absolute_difference_as_percent_of_the_mean_size": 55.9, "mean_absolute_difference_in_changes_between_members_as_percent_of_their_mean_size": 100.0}, "r²SCAN against HSE06": {"on_each_member's_sign": {"agree": 3, "disagree": 0}, "on_each_pair's_order": {"agree": 2, "disagree": 1}, "mean_difference": -0.65, "mean_absolute_difference_as_percent_of_the_mean_size": 50.9, "mean_absolute_difference_in_changes_between_members_as_percent_of_their_mean_size": 95.7}}}, {"quantity": "the level −1/−2, in eV over the valence edge of GaN", "methods_and_checks": ["Plane-wave PAW DFT, with waves that fade out about a cutoff of 510 eV and end at 561, the one k-point (¼, ¼, ¼) and 0.01 eV of Gaussian smearing. The meta-GGA r²SCAN and the screened hybrid HSE06 each relaxed all the atoms, at a fixed lattice. Each cell is a periodic stack of 200 to 350 atoms or so, and a charge's images are corrected for in a model of layered dielectrics. Each charge has the lowest form that a search found near that site with the charge kept at the defect. Where a level lies outside the stack's gap, one of its charges is only metastable, and may lie several eV over a form that gives its carrier to the bands. A layer's band edges are calculated apart, in the same functional on a k-mesh, and lined up by the potential at its inner atoms. They are the bulk material's, and lack a thin layer's confinement, though a monolayer's are those of the lone sheet. A crystal's have r²SCAN's shift from spin–orbit coupling, which nothing else has, and a glass's lie in the tails of its bands. Against 10 measured levels of dangling bonds at Si and SiC under SiO₂, HSE06 was 0.58 eV off on average (28% of the gap). That failed our check, as it did no better between like cases than predicting no change. On Si its +1/0 levels were on average 0.31 eV too low (28%), and its 0/−1 levels 0.13 eV too high (12%). On SiC those of a C adatom over a second-layer C, which may not be the measured centre, were 2.01 eV too high (62%). On the hollow site, which was tried afterwards, its +1/0 level was 0.43 eV too low (13%), and its 0/−1 level 0.92 eV too high (28%). Against 46 measured levels of main-group defects in bulk crystals, placed in the middle of such stacks' channels, HSE06 gave a value for 43, and was 0.13 eV off on average (7% of the gap). That missed our marks, but beat predicting no change between like cases. Against 24 measured levels of transition metals placed likewise, HSE06 was 0.18 eV off on average (13% of the gap). That passed our check. Against 9 measured levels in insulators, which are less surely assigned, HSE06 gave a value for 7, and was 0.54 eV off on average (8% of the insulator's calculated gap), mostly too low. That missed our marks, but beat predicting no change between like cases. Against 36 measured valence offsets at insulators, HSE06 was 0.73 eV off on average (36% of their size), mostly too low. That missed our marks, but beat predicting no change between like cases. HSE06's isotropic hyperfine couplings were a median of 22% from 9 measured ones. That missed our marks, but beat predicting no change between like cases."], "members": [{"member": "6.1 Å into the GaN from interface 1, the Ga face, (0001), of GaN under HfO₂ (at Ga82, which was bonded to four N)", "note": "In HSE06's charge +4, +3 and +2 a neighbouring N has moved into the vacant site and left its own, which makes another defect. So a level between such a charge and another joins two different defects. ", "HSE06": 1.76, "HISS": 2.23, "TASK": 1.22, "r²SCAN": 1.27}, {"member": "3.5 Å into the GaN from interface 1, the Ga face, (0001), of GaN under HfO₂ (at Ga109, which was bonded to four N)", "note": "In HSE06 these two charges are never the lowest together. In r²SCAN the search found a lower electronic state for charge +1, whose energy is given without a relaxation of its own. In HSE06's charge +4, +3 and +2 a neighbouring N has moved into the vacant site and left its own, which makes another defect. So a level between such a charge and another joins two different defects. In HSE06 these atoms have left their sites in the clean stack, by up to 3.1 Å: in charge +4, +3, +2 and +1, N124 and O153. The energies and levels of such a charge include that rearrangement. In HSE06's charge +4, +3, +2 and +1 the stack has rebonded well beyond the defect, and an atom over 5 Å away has moved by over 1 Å. Its energy and levels include that rearrangement. ", "HSE06": 1.54, "HISS": 2.02, "TASK": 0.99, "r²SCAN": 1.07}, {"member": "0.9 Å into the GaN from interface 1, the Ga face, (0001), of GaN under HfO₂ (at Ga142, which was bonded to three N and one O)", "note": "In HSE06 these two charges are never the lowest together. In HSE06's charge +4, +3, +2 and +1 a neighbouring N has moved into the vacant site and left its own, which makes another defect. So a level between such a charge and another joins two different defects. In HSE06 these atoms have left their sites in the clean stack, by up to 3.4 Å: in charge +4 and +3, O157; in charge +2, +1 and 0, N124 and O157. The energies and levels of such a charge include that rearrangement. A cell of twice the area moves HSE06's energy of charge +4 by +0.16 eV and +3 by +0.16 eV, so the values aren't converged to better than that. In HSE06's charge +1 the atoms that have moved or rebonded reach nearly or right across the cell, so that form may need its own periodic images. A cell of twice the area gave no check of it. ", "HSE06": 1.64, "HISS": 2.15, "TASK": 1.08, "r²SCAN": 1.15}], "agreement": {"margin": 0.05, "HISS against HSE06": {"on_each_member's_sign": {"agree": 3, "disagree": 0}, "on_each_pair's_order": {"agree": 3, "disagree": 0}, "mean_difference": 0.487, "mean_absolute_difference_as_percent_of_the_mean_size": 29.6, "mean_absolute_difference_in_changes_between_members_as_percent_of_their_mean_size": 18.2}, "TASK against HSE06": {"on_each_member's_sign": {"agree": 3, "disagree": 0}, "on_each_pair's_order": {"agree": 3, "disagree": 0}, "mean_difference": -0.55, "mean_absolute_difference_as_percent_of_the_mean_size": 33.4, "mean_absolute_difference_in_changes_between_members_as_percent_of_their_mean_size": 9.1}, "r²SCAN against HSE06": {"on_each_member's_sign": {"agree": 3, "disagree": 0}, "on_each_pair's_order": {"agree": 3, "disagree": 0}, "mean_difference": -0.483, "mean_absolute_difference_as_percent_of_the_mean_size": 29.4, "mean_absolute_difference_in_changes_between_members_as_percent_of_their_mean_size": 9.1}}}, {"quantity": "the level −2/−3, in eV over the valence edge of GaN", "methods_and_checks": ["Plane-wave PAW DFT, with waves that fade out about a cutoff of 510 eV and end at 561, the one k-point (¼, ¼, ¼) and 0.01 eV of Gaussian smearing. The meta-GGA r²SCAN and the screened hybrid HSE06 each relaxed all the atoms, at a fixed lattice. Each cell is a periodic stack of 200 to 350 atoms or so, and a charge's images are corrected for in a model of layered dielectrics. Each charge has the lowest form that a search found near that site with the charge kept at the defect. Where a level lies outside the stack's gap, one of its charges is only metastable, and may lie several eV over a form that gives its carrier to the bands. A layer's band edges are calculated apart, in the same functional on a k-mesh, and lined up by the potential at its inner atoms. They are the bulk material's, and lack a thin layer's confinement, though a monolayer's are those of the lone sheet. A crystal's have r²SCAN's shift from spin–orbit coupling, which nothing else has, and a glass's lie in the tails of its bands. Against 10 measured levels of dangling bonds at Si and SiC under SiO₂, HSE06 was 0.58 eV off on average (28% of the gap). That failed our check, as it did no better between like cases than predicting no change. On Si its +1/0 levels were on average 0.31 eV too low (28%), and its 0/−1 levels 0.13 eV too high (12%). On SiC those of a C adatom over a second-layer C, which may not be the measured centre, were 2.01 eV too high (62%). On the hollow site, which was tried afterwards, its +1/0 level was 0.43 eV too low (13%), and its 0/−1 level 0.92 eV too high (28%). Against 46 measured levels of main-group defects in bulk crystals, placed in the middle of such stacks' channels, HSE06 gave a value for 43, and was 0.13 eV off on average (7% of the gap). That missed our marks, but beat predicting no change between like cases. Against 24 measured levels of transition metals placed likewise, HSE06 was 0.18 eV off on average (13% of the gap). That passed our check. Against 9 measured levels in insulators, which are less surely assigned, HSE06 gave a value for 7, and was 0.54 eV off on average (8% of the insulator's calculated gap), mostly too low. That missed our marks, but beat predicting no change between like cases. Against 36 measured valence offsets at insulators, HSE06 was 0.73 eV off on average (36% of their size), mostly too low. That missed our marks, but beat predicting no change between like cases. HSE06's isotropic hyperfine couplings were a median of 22% from 9 measured ones. That missed our marks, but beat predicting no change between like cases."], "members": [{"member": "6.1 Å into the GaN from interface 1, the Ga face, (0001), of GaN under HfO₂ (at Ga82, which was bonded to four N)", "note": "In HSE06's charge +4, +3 and +2 a neighbouring N has moved into the vacant site and left its own, which makes another defect. So a level between such a charge and another joins two different defects. ", "HSE06": 2.04, "HISS": 2.53, "TASK": 1.59, "r²SCAN": 1.63}, {"member": "3.5 Å into the GaN from interface 1, the Ga face, (0001), of GaN under HfO₂ (at Ga109, which was bonded to four N)", "note": "In r²SCAN the search found a lower electronic state for charge +1, whose energy is given without a relaxation of its own. In HSE06's charge +4, +3 and +2 a neighbouring N has moved into the vacant site and left its own, which makes another defect. So a level between such a charge and another joins two different defects. In HSE06 these atoms have left their sites in the clean stack, by up to 3.1 Å: in charge +4, +3, +2 and +1, N124 and O153. The energies and levels of such a charge include that rearrangement. In HSE06's charge +4, +3, +2 and +1 the stack has rebonded well beyond the defect, and an atom over 5 Å away has moved by over 1 Å. Its energy and levels include that rearrangement. ", "HSE06": 2.01, "HISS": 2.49, "TASK": 1.49, "r²SCAN": 1.54}, {"member": "0.9 Å into the GaN from interface 1, the Ga face, (0001), of GaN under HfO₂ (at Ga142, which was bonded to three N and one O)", "note": "In HSE06's charge +4, +3, +2 and +1 a neighbouring N has moved into the vacant site and left its own, which makes another defect. So a level between such a charge and another joins two different defects. In HSE06 these atoms have left their sites in the clean stack, by up to 3.4 Å: in charge +4 and +3, O157; in charge +2, +1 and 0, N124 and O157. The energies and levels of such a charge include that rearrangement. A cell of twice the area moves HSE06's energy of charge +4 by +0.16 eV and +3 by +0.16 eV, so the values aren't converged to better than that. In HSE06's charge +1 the atoms that have moved or rebonded reach nearly or right across the cell, so that form may need its own periodic images. A cell of twice the area gave no check of it. ", "HSE06": 2.06, "HISS": 2.58, "TASK": 1.55, "r²SCAN": 1.58}], "agreement": {"margin": 0.05, "HISS against HSE06": {"on_each_member's_sign": {"agree": 3, "disagree": 0}, "on_each_pair's_order": {"agree": 0, "disagree": 0, "too_close_to_tell": 3}, "mean_difference": 0.497, "mean_absolute_difference_as_percent_of_the_mean_size": 24.4, "mean_absolute_difference_in_changes_between_members_as_percent_of_their_mean_size": null}, "TASK against HSE06": {"on_each_member's_sign": {"agree": 3, "disagree": 0}, "on_each_pair's_order": {"agree": 0, "disagree": 0, "too_close_to_tell": 3}, "mean_difference": -0.493, "mean_absolute_difference_as_percent_of_the_mean_size": 24.2, "mean_absolute_difference_in_changes_between_members_as_percent_of_their_mean_size": null}, "r²SCAN against HSE06": {"on_each_member's_sign": {"agree": 3, "disagree": 0}, "on_each_pair's_order": {"agree": 0, "disagree": 0, "too_close_to_tell": 3}, "mean_difference": -0.453, "mean_absolute_difference_as_percent_of_the_mean_size": 22.3, "mean_absolute_difference_in_changes_between_members_as_percent_of_their_mean_size": null}}}, {"quantity": "the formation energy of charge +4, in eV, with atoms exchanged with their elements and the Fermi level at the valence edge of GaN"}, {"quantity": "the formation energy of charge +3, in eV, with atoms exchanged with their elements and the Fermi level at the valence edge of GaN"}, {"quantity": "the formation energy of charge +2, in eV, with atoms exchanged with their elements and the Fermi level at the valence edge of GaN"}, {"quantity": "the formation energy of charge +1, in eV, with atoms exchanged with their elements and the Fermi level at the valence edge of GaN"}, {"quantity": "the formation energy of charge 0, in eV, with atoms exchanged with their elements"}, {"quantity": "the formation energy of charge −1, in eV, with atoms exchanged with their elements and the Fermi level at the valence edge of GaN"}, {"quantity": "the formation energy of charge −2, in eV, with atoms exchanged with their elements and the Fermi level at the valence edge of GaN"}, {"quantity": "the formation energy of charge −3, in eV, with atoms exchanged with their elements and the Fermi level at the valence edge of GaN"}]}